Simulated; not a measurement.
{"formula": "Nb2MnSi2", "space_group": "P4/mbm", "property": "electric field gradients and quadrupole couplings", "method": {"name": "r²SCAN", "program": "dft", "known_error": "In our tests on 74 crystals, none a known magnet or with a U, 83 quadrupole couplings lay typically 10% from the measured ones, but small ones can be far off, and in four salts with nearly degenerate d orbitals Fe's Mössbauer splittings were mostly 1.6 to 3 times too large."}, "notes": ["The gradients are for atoms at rest. Vzz is the tensor's principal value of largest size. A coupling is the size of eQVzz/h, for the isotope's tabulated quadrupole moment Q (Stone, IAEA, INDC(NDS)-0833, 2021).", "The remaining notes are on the crystal's structure and ground state.", "r²SCAN can give a metal moments that are too large, or that the real one lacks, and can choose the wrong order."], "caution": "Some of these results are doubtful; see the notes after them.", "structure": {"cell": {"a": 6.49, "c": 3.558}, "sites": [["Nb", "4g", 0.1722, 0.6722, 0], ["Mn", "2b", 0, 0, 0.5], ["Si", "4h", 0.3707, 0.8707, 0.5]], "relaxed_in": "r²SCAN", "starting_structure": "a calculated one from the Alexandria database"}, "values": {"sites": {"Nb": {"Vzz_1e21_V_per_m2": -1.96, "asymmetry": 0.62, "Vzz_axis": "at right angles to c", "isotope": "93Nb", "quadrupole_coupling_size_MHz": 15.2, "highest_NQR_line_MHz": 2.45}, "Mn": {"Vzz_1e21_V_per_m2": -0.36, "asymmetry": 0.0, "isotope": "55Mn", "quadrupole_coupling_size_MHz": 2.89, "highest_NQR_line_MHz": 0.867}, "Si": {"Vzz_1e21_V_per_m2": -1.69, "asymmetry": 0.7}}}, "ground_state": {"method": "r²SCAN", "program": "dft", "energy_above_hull_meV_per_atom": 12, "magnetic_order": "antiferromagnetic"}, "notes_on_the_results": {"notes": ["By Löwdin's projections, Nb's d orbitals hold 4.60 electrons, and dxy + dx²−y² − (dxz + dyz)/2 − dz² is −0.02, with z along the axis of Vzz. These counts move charge from anions to cations, so they compare only between sites with like neighbours, and to about 0.03 electron. A positive imbalance makes Vzz more positive, but uneven p orbitals, which aren't counted, often outweigh it.", "At Mn and Si, a coarser mesh of k-points may change the gradient by up to a quarter, or by 0.04 × 10²¹ V/m² where it is small.", "The gradients are those of the magnetic state, whose order, uneven filling of the orbitals or slight distortion can give a site a gradient or an asymmetry that the structure's symmetry forbids. Where it makes a site's atoms differ, the largest is given. Vzz runs from −1.96 to −1.66 at Nb. An NQR line leaves out the hyperfine field of that order, which would split it.", "The remaining notes are on the crystal's structure and ground state.", "In its magnetic order, a distortion shifts atoms by up to 0.02 Å, which is averaged out in the structure that is given."]}, "run_times": {"this_property": ["r²SCAN single point with electric field gradients, 2 runs (40 atoms, spin-polarised): 61 s (100 k-points) and 85 s (192 k-points) on 16 vCPUs (Intel Xeon).", "r²SCAN single point (40 atoms, 144 k-points, spin-polarised): 2.1 min on 16 vCPUs (Intel Xeon).", "Together these used 73 vCPU-minutes."]}}